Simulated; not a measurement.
{"formula": "Y5Ir4Ag", "space_group": "P4/mmm", "property": "Bader charges", "method": {"name": "r²SCAN, with Bader's analysis of the density", "program": "our DFT code", "known_error": "In our tests on over 100 crystals, our DFT code's and VASP's mean charges of an element differed by 0.01 e in the median, and by about 0.3 e at most, in perchlorates, where our DFT code's match a calculation with all the electrons."}, "notes": ["Sites are numbered by element in the order of the structure's list, and are given only where an element's atoms differ by 0.05 e or more.", "A Bader charge is not an oxidation state: in a salt it's usually smaller, and in an alloy it also counts how the atoms share the space.", "Our own script averages the atoms' charges, and gives any maximum of the density on a bond between two like atoms of a non-metal or metalloid to those atoms.", "Electrons between the atoms, as in an electride, count as an atom's unless the density has a maximum there.", "The values leave out spin–orbit coupling."], "caution": "The crystal's structure or ground state is in some doubt; see the notes after the results.", "values": {"mean_charges_e": {"Y": 1.68, "Ir": -1.8, "Ag": -1.17}, "charges_of_unlike_sites_e": {"Ir1": -1.74, "Ir2": -1.86}, "mean_basin_volumes_Å3": {"Y": 14.3, "Ir": 27.0, "Ag": 27.8}}, "structure": {"cell": {"a": 3.415, "c": 17.773}, "sites": [["Y", "1a", 0, 0, 0], ["Y", "2g", 0, 0, 0.1927], ["Y", "2g", 0, 0, 0.3853], ["Ir", "2h", 0.5, 0.5, 0.097], ["Ir", "2h", 0.5, 0.5, 0.2926], ["Ag", "1d", 0.5, 0.5, 0.5]], "relaxed_in": "r²SCAN", "starting_structure": "a calculated one from the Alexandria database"}, "ground_state": {"method": "r²SCAN", "program": "our DFT code", "energy_above_hull_meV_per_atom": 6, "magnetic_order": "antiferromagnetic", "kind_of_order_is_decided_in_this_method": false}, "notes_on_the_results": {"notes": ["The remaining notes are on the crystal's structure and ground state.", "The magnetic order is undecided, since the lowest states are too close to rank with confidence. DFT often gives a metal weak moments that the real one lacks, so this one's may not be real."]}, "run_times": {"this_property": ["Our DFT code, r²SCAN single point with Bader charges (10 atoms, 400 k-points, spin-polarised): 3.0 min on 4 vCPUs (AMD EPYC)."]}}